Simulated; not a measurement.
{"step": "RhF6* + AlH3* → RhF5* + AlH3F*", "face": "RhAl(110)", "about": "Part of a network of reactions for the thermal atomic layer deposition of RhAl on itself. The slab was cut from the crystal at rev-vdW-DF2's lattice (a = 2.990 Å), and is 6.4 Å thick, with its lowest 50% of atoms held and Al and Rh outermost. In rev-vdW-DF2 it had the lowest surface energy of 8 endings of 5 low-index faces that aren't polar, each in its smallest cell, at chemical potentials midway between those of the film's equilibria with its two neighbouring solids. In rev-vdW-DF2's tests of this slab with Cl, CO and an adatom, a finer k-mesh than the energies' moved an energy of adsorption by up to 0.04 eV (2.3%), a wider cell (where the site was the same) by 0.009 eV (0.5%), and more held layers by 0.06 eV (3.7%), where the percentages are of those energies' mean size.", "method": "Plane-wave PAW DFT in our DFT code. rev-vdW-DF2 made the structures and vibrations, from starts that learned potentials proposed, and r²SCAN+rVV10, optB88-vdW and RPBE are single points on those structures. optB88-vdW is close kin to rev-vdW-DF2, so their agreement shows little, and RPBE has no dispersion, so it binds large fragments too weakly. A star marks what is adsorbed. Each fragment is alone in its cell on a clean face, where a film that grows is crowded and rough. Energies are electronic, with no zero-point energy unless they say so. The slab is Al32Rh32, with its lowest 32 atoms held, in a cell of 1.01 nm² by 22.5 Å, with a dipole correction. Its k-mesh is 2×2 shifted for structures and 3×3 for energies, which are extrapolated from a Gaussian smearing of 0.2 eV. Each energy had a search for lower electronic states. rev-vdW-DF2's also tested for a magnet, and the other methods have spin only where it found one. Reactants and products are each at their lowest found, and apart, from runs that aren't among those timed here. For a metal complex that any cycle doses, a whole silane, H2, O2, O3 and N2O, that is only among the forms in which it lands from the gas.", "search": "The learned potential PET-MAD began 36 scans and 80 guesses with the bonds half made, and refined the lowest.", "known_errors": ["Against 9 binding energies of H, O and small molecules on Ru, Rh and Ir, derived from measurements, the mean absolute error was 0.33 eV (29% of the mean size) in rev-vdW-DF2, 0.49 (43%) in r²SCAN+rVV10, 0.33 (29%) in optB88-vdW and 0.29 (25%) in RPBE. In rev-vdW-DF2, all of them were too strong. RPBE's error is mostly that of NH₃ and two alkanes, which it binds too weakly or not at all. In rev-vdW-DF2, 7 differences between them of over 0.2 eV (0.61 on average) were 25% off, and 100% had the right sign. So rev-vdW-DF2 missed our pass mark (0.2 eV and 25%, with differences under 50% off and 85% right in sign). Trends between faces are barely tested. No measured case had a halogen, a precursor or a large ligand, or was on Mo or a compound.", "In all 26 whole reactions that were checked against tabulated enthalpies (of metal halides, carbonyls and RuO₄), all four methods put the way from the gaseous precursor to the film too far uphill, by a mean 1.6 to 1.9 eV a molecule (47% to 57% of the mean size). Their spread doesn't show this error, and how it's shared among the steps is unknown.", "A random 162 steps were searched again on PET-MAD alone, about three times as hard and from another seed. In rev-vdW-DF2 its top was over 0.1 eV lower (about 14% of a typical barrier) in 24, and that much higher in 11. Only 10 of the lower ones were converged saddles that lead to the products, and those were at most 0.5 eV lower.", "As a test of the program alone, VASP made r²SCAN+rVV10 single points on the same structures for 1099 steps of smaller fragments without spin. Its barriers differed from our DFT code's by a mean 0.004 eV (0.6% of their mean size), and by at most 0.03."], "outcome": "Its barrier is unknown, which doesn't show that the step is slow. The search with the potential found no path from these reactants to these products.", "reaction_energy_eV": {"rev-vdW-DF2": -4.31, "r²SCAN+rVV10": -4.54, "optB88-vdW": -4.48, "RPBE": -4.17, "range": "0.37 eV, 8% of their mean size (0.23 eV without RPBE)", "signs": "agree"}, "notes": ["RhF6* is taken as it lands from the gas, with no full bond from its Rh to the slab. A form with one may be much lower, and may be the one in which it lands on another face."], "run_times": ["a search for a fragment's poses with the learned potential PET-MAD (71 atoms): 1,091 s on 16 vCPUs (AMD EPYC).", "a search for a step's saddles with the learned potential PET-MAD (75 atoms): 965 s on 16 vCPUs (AMD EPYC)."]}